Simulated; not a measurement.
{"property": "adsorption energy", "adsorbate": "ZnMe2", "adsorbate_name": "dimethylzinc", "adsorbate_formula": "C2H6Zn", "surface": "bare Ru(0001)", "series": ["Adsorption of ZnMe2 on the close-packed faces of bare metals, changing the metal", "Adsorption of ZnMe2 on the metals, nitrides and oxides that meet in selective deposition, changing the surface", "Adsorption of ZnMe2 on Ru(0001), changing how the surface is ended"], "definition": "The energy of the slab with one adsorbate, less those of the relaxed clean slab and the free adsorbate, so that a negative one means binding. It has no zero-point, thermal or spin–orbit term.", "method": "Plane-wave PAW DFT, with a dipole correction and Gaussian smearing of 0.2 eV, extrapolated to none. r²SCAN+rVV10 relaxed the slabs at a cutoff of 570 eV with a shifted 2×2 mesh, and their energies are single points with a shifted 3×3 mesh. rev-vdW-DF2 and vdW-DF2 each relaxed the lowest structure and its references again, with no search of its own (so a looser form may be lower in it) and with the slab scaled to its own lattice, at 510 eV (570 for vdW-DF2). The free adsorbate is in a box, at Γ with 0.01 eV of smearing, relaxed from a conformer that the learned potential OrbMol chose. The DFT code's cutoffs are the middle of a smooth edge, and its single points have its search for lower electronic states. The slab's runs have no spin.", "slab": "The slab was cut from the bulk crystal, with 4 atomic layers. The lowest 2 are held at the bulk's places. Its cell has 64 Ru, and one adsorbate on one side, which is 0.99 per nm².", "search": "The learned potential PET-MAD with D3 and another learned potential proposed poses from 240 starts and 48 further moves. DFT took a few steps in 15 trials, and went on to relax 11. The search was for the whole molecule, and didn't look for its reactions, whose products may lie much lower. Whichever whole structure was lowest was relaxed further, with a tolerance of 0.005 eV/Å, and 1 that then reacted was dropped, with any similar ones. Starts were put in contact, so a barrier may lie between the gas and a structure here.", "known_errors": "Against 21 measured energies of atoms, CH₃, CO and NO on late transition metals, most at a higher coverage than ours, r²SCAN+rVV10 failed our check. It missed them by 0.55 eV on average (23% of their mean), always binding too strongly, and changes between like cases by 0.14 eV (38%). The other methods' errors in the energies were 20% in rev-vdW-DF2, 8% in vdW-DF2 and 8% in RPBE. For CO and NO alone r²SCAN+rVV10's error was 51%, and it put CO on another site on 4 of 5 metals where it is measured on top. None of those adsorbates had Zn. Against the RPA on its own structures, on Cu, Ru, Mo and TiN, r²SCAN+rVV10 bound molecules more strongly by 0.42 eV on average (44%, in 38 cases), and atoms and radicals by 0.45 eV (12%, in 17). rev-vdW-DF2 did so by 21% and 13%. In 70 random cases, two searches that were at least as thorough as this one differed by over 0.05 eV in five (by up to 1.2 eV, or about 50%), and in a sixth only one of them found a minimum with the molecule whole. So a lower structure is missed in a few per cent or more. In 25 cases, 1.3 to 2 times the area moved the energy by 0.02 eV on average (1%), and 0.19 at most. On ten metallic faces two more held layers moved CO's and O's energies by 0.06 eV on average (2%), and by 0.13 at most.", "outcome": "Each start reacted when DFT relaxed it, or ended in or near a structure that reacted when it was relaxed further, so there is no value for the whole adsorbate. The rest is for the lowest product of those starts or of the same at other sites, which needn't be the lowest that there is.", "energy_of_that_product_eV": {"r²SCAN+rVV10": -2.5, "rev-vdW-DF2": -2.21, "vdW-DF2": -1.25}, "agreement": "The 3 functionals agree on the sign. They span 1.25 eV, or 50% of r²SCAN+rVV10's value.", "in_r²SCAN+rVV10": {"geometry": {"about": "A bond here is a distance within 0.4 Å of the sum of two covalent radii, or 0.3 Å with H.", "binding": "It is split into CH3Zn (bonded to the surface's Ru) and CH3 (bonded to the surface's Ru). Within the adsorbate 1 Zn–C bond opened.", "bonds_to_the_surface": {"adsorbate Zn (which had bonds to 2 C) to surface Ru": {"ang": [2.64, 2.68, 2.69], "bond_index_ICOBI": [0.18, 0.16, 0.16]}, "adsorbate C (which had bonds to 3 H and 1 Zn) to surface Ru": {"ang": [2.28, 2.29, 2.29], "bond_index_ICOBI": [0.3, 0.29, 0.29]}}, "height_of_its_lowest_C_over_the_outermost_Ru_ang": 1.71, "its_most_changed_bonds_free_and_adsorbed_ang": {"Zn–C": [[1.914, 1.94]], "C–H": [[1.092, 1.116], [1.092, 1.116], [1.092, 1.113], [1.092, 1.092]]}, "largest_move_in_the_slab_but_for_H_ang": {"Ru": 0.04}, "shortest_distance_to_its_periodic_images_ang": 5.96}, "rVV10's_term_within_the_whole_eV": -0.46, "bader_charges_e": {"net_on_the_adsorbate's_atoms": -0.16, "at_its_closest_bonds_before_and_after": {"adsorbate Zn (which had bonds to 2 C)": [0.8, 0.51], "adsorbate C (which had bonds to 3 H and 1 Zn)": [-0.37, -0.43], "surface Ru": [-0.06, -0.14]}}, "dipole_of_the_free_adsorbate_debye": 0.0, "work_function_clean_and_covered_eV": [5.15, 4.88], "d_band_centre_of_the_clean_site_from_the_fermi_level_eV": {"Ru": -1.59}, "structure": {"about": "In Å, from the slab's nearest atom, with z along the outward normal.", "cell_ang": [[10.788, 0.0, 0.0], [-5.394, 9.343, 0.0], [0.0, 0.0, 27.0]], "adsorbate": ["Zn 4.09 3.90 2.15", "C -0.01 1.53 1.70", "H -0.02 0.50 2.12", "H -0.91 2.04 2.13", "H 0.87 2.04 2.14", "C 3.98 3.82 4.08", "H 3.90 2.78 4.41", "H 4.89 4.25 4.52", "H 3.12 4.38 4.43"], "nearest_atoms_of_the_slab": ["Ru 0.00 0.00 0.00", "Ru -1.33 2.30 0.00", "Ru 1.33 2.30 0.00", "Ru 5.41 4.65 -0.01", "Ru 2.69 4.66 -0.01", "Ru 4.06 2.30 -0.02", "Ru -2.73 -0.05 -0.03", "Ru 0.01 4.68 -0.02", "Ru 2.73 -0.04 -0.03", "Ru 4.04 6.97 -0.02", "Ru 6.73 2.31 -0.02", "Ru -2.71 4.65 -0.02", "Ru 1.35 -2.38 -0.03"]}}, "as_the_other_functionals_relaxed_it": {"rev-vdW-DF2": {"lattice_longer_by_percent": 0.5, "bond_from_its_Zn_to_Ru_ang": 2.67}, "vdW-DF2": {"lattice_longer_by_percent": 3.6, "bond_from_its_Zn_to_Ru_ang": 2.75}}, "orbital_levels_from_the_vacuum_eV": {"about": "An empty level within 1.2 eV of the vacuum is left out.", "r²SCAN+rVV10": {"free_adsorbate": {"highest_filled": -6.28}}}, "runs_below": "They are those on the slab with its adsorbate, and any that ran out of memory. The references' had like inputs, and are left out with their warnings. The first steps were stopped after six on purpose, which the DFT code can call a failure.", "run_times": ["relaxations with a learned potential, and not DFT (73 atoms): 30 s on one shared H100.", "search for poses with the learned potential PET-MAD-S 1.6.0 and D3 (73 atoms): 677 s on 16 vCPUs (Intel Xeon).", "r²SCAN+rVV10 first steps from several poses in the DFT code, 5 runs (73 atoms): 200 to 1,059 s each on 8 vCPUs (AMD EPYC).", "r²SCAN+rVV10 relaxation, 12 runs (73 atoms): 105 to 1,584 s each on 8 vCPUs (AMD EPYC, Intel Xeon).", "r²SCAN+rVV10 single point, 4 runs (73 atoms): 357 to 957 s each on 8 vCPUs (AMD EPYC, Intel Xeon).", "rev-vdW-DF2 relaxation (73 atoms): 180 s on 8 vCPUs (AMD EPYC).", "rev-vdW-DF2 single point (73 atoms): 133 s on 8 vCPUs (AMD EPYC).", "vdW-DF2 relaxation (73 atoms): 151 s on 8 vCPUs (AMD EPYC).", "vdW-DF2 single point (73 atoms): 137 s on 8 vCPUs (AMD EPYC)."]}